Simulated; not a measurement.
{"formula": "UO2(SO4)", "space_group": "P2_1/c", "property": "refractive index and optical absorption", "method": {"name": "r²SCAN with spin–orbit coupling, by independent particles, with the shift that would give HSE06's gap without the coupling, and without excitons, local fields or phonons", "program": "dft", "known_error": "In our tests it missed 15 measured gaps of compounds of Tl, Pb or Bi by 0.4 eV on average, mostly too low, and eight refractive indices were 4% too high."}, "notes": ["Each transition is smeared by 0.1 eV, which limits how well an onset is placed.", "The onsets share the error of HSE06's gap.", "The remaining notes are on the crystal's structure and ground state.", "Where empty 5f levels set the gap, that in r²SCAN can be far narrower than a hybrid functional's, and we haven't tested it against measurement.", "With spin–orbit coupling a gap in r²SCAN is usually too narrow, so it needn't be nearer the real one than the gap without."], "caution": "Some of these results are doubtful; see the notes after them.", "values": {"refractive_index_at_long_wavelengths": 1.75, "electronic_permittivity": 3.08, "refractive_index_at_589_nm": 1.79, "refractive_index_at_589_nm_by_polarisation": {"along a": 1.77, "perpendicular to the ab plane": 1.79, "along b": 1.82}, "birefringence_at_long_wavelengths": 0.073, "birefringence_at_589_nm": 0.058, "abbe_number": 25, "onset_of_direct_absorption_at_1_per_μm_eV": 3.87, "onset_above_band_gap_eV": 0.07, "onset_of_direct_absorption_at_10_per_μm_eV": 4.11, "direct_absorption_at_589_nm_per_μm": 0, "efficiency_of_an_ideal_solar_cell_0.5_μm_thick_by_direct_absorption_percent": 0.2}, "structure": {"cell": {"a": 6.776, "b": 5.829, "c": 12.9, "beta": 102.8}, "sites": [["U", "4e", 0.1818, 0.2562, 0.3377], ["S", "4e", 0.2823, 0.5423, 0.6038], ["O", "4e", 0.0981, 0.5252, 0.2719], ["O", "4e", 0.1116, 0.705, 0.5938], ["O", "4e", 0.2522, 0.509, 0.8993], ["O", "4e", 0.257, 0.1488, 0.1748], ["O", "4e", 0.2872, 0.0505, 0.9985], ["O", "4e", 0.4724, 0.6637, 0.6475]], "relaxed_in": "r²SCAN", "starting_structure": "a calculated one from the Materials Project"}, "ground_state": {"method": "r²SCAN", "program": "dft", "energy_above_hull_meV_per_atom": 0, "magnetic_order": "none"}, "notes_on_the_results": {"notes": ["Every transition is moved up by 1.76 eV, which without the coupling would make the least direct gap 4.18 eV, as in HSE06. The coupling narrows r²SCAN's least direct gap by 0.37 eV, to 2.05 eV, which the shift makes 3.82 eV. It narrows r²SCAN's band gap by 0.37 eV, and the same change turns the 4.17 eV in HSE06 into 3.80 eV.", "Some polarisation reaches 1 per μm at 3.84 eV, and at 3.94 eV all of them do, a spread of 0.09 eV. The first polarisation lies at 16° from c and the last along b, 90° apart.", "Up to 11 eV, the mean ε₂, smoothed, has 5 peaks, of which the lowest in energy and the most prominent are 1.7 at 4.4 eV, 1.5 at 5.2 eV, 1.1 at 6.8 eV and 2.0 at 8.6 eV.", "Without the coupling, by the same functional and shift, absorption would reach 1 per μm at 4.18 eV, which is 0.01 eV above its band gap of 4.17 eV; the index at 589 nm would be 1.80; the Abbe number would be 25.8; a film's efficiency would be 0.0%.", "With an empty 5f shell, the real absorption can begin far under HSE06's gap. UO₃'s begins about 1 eV under it (Wei et al., Chem. Sci. 16, 6744, 2025), and uranyl salts absorb from 2.5 eV (Skrodzki et al., Sci. Rep. 8, 11629, 2018), though our HSE06 gives UO₂F₂ a gap of 5.0 eV. r²SCAN misplaces the f levels of uranium, so the transitions from or to them are unreliable.", "A uranyl group also absorbs light from about 2.5 eV (Skrodzki et al., 2018, Sci. Rep. 8, 11629), by an excitation within the group, which a band gap leaves out."]}, "run_times": {"this_property": ["r²SCAN single point (32 atoms, 24 k-points): 41 s on 4 vCPUs (AMD EPYC).", "HSE06 single point with band energies (32 atoms, 24 k-points, bands at 5 k-points): 2.8 min on 32 vCPUs (AMD EPYC).", "r²SCAN+SOC single point with band energies (32 atoms, 24 k-points, with a search for the band edges over many further k-points): 27 min on 16 vCPUs (AMD EPYC).", "r²SCAN+SOC single point with independent-particle optics (32 atoms, 60 k-points, 480-point k-mesh for the optics, 302 empty bands): 74 min on 32 vCPUs (AMD EPYC).", "r²SCAN single point with independent-particle optics, 2 runs (32 atoms, 151 empty bands): 3.8 min (36 k-points) and 7.4 min (60 k-points, 480-point k-mesh for the optics) on 16 vCPUs (AMD EPYC).", "Together these used 51 vCPU-hours."]}}